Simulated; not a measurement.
{"formula": "Ba2Ca2Bi2Se", "space_group": "I4/mmm", "property": "large polarons", "method": {"name": "r²SCAN+rVV10, by Fröhlich's model and Feynman's solution of it, from the band masses, the Born charges and the vibrations at Γ, with the response to a field in r²SCAN", "program": "dft", "known_error": "In our tests on six simple semiconductors and halides, the electrons' coupling lay within 20% of the value that follows from measurements in five (listed by Devreese, arXiv:cond-mat/0004497) and was half of it in CuCl (whose measured phonon we took from memory), and holes, edges of d or f bands and compounds of Pb, Bi or Po weren't tested."}, "notes": ["Spin–orbit coupling is left out. Where an edge is made of the levels of Bi or Se, other than s levels, it can change that carrier's mass severalfold, and the other values change with the mass.", "Masses are in electron masses, at the polar phonons' energy from each band edge, and α is the Fröhlich coupling. The model leaves out short-range forces, which can trap a carrier whatever its α.", "Here k is in the reciprocal vectors of the cell that is given.", "The remaining notes are on the crystal's structure and ground state.", "The ground state's two gaps alone don't show whether spin–orbit coupling has inverted the bands.", "Without spin–orbit coupling, the gap in r²SCAN+rVV10 of a compound of Pb, Bi or Po can be far wider than the real one, as it is in PbTe and Bi₂Te₃.", "With spin–orbit coupling a gap in r²SCAN+rVV10 is usually too narrow, unless the bands are inverted, so it needn't be nearer the real one than the gap without."], "caution": "Some of these results are doubtful; see the notes after them.", "values": {"electron_frohlich_coupling": 1.16, "electron_polaron_binding_meV": 16, "electron_polaron_mass_m_e": 0.31, "hole_frohlich_coupling": 2.0, "hole_polaron_binding_meV": 28, "hole_polaron_mass_m_e": 0.79, "mean_longitudinal_polar_phonon_meV": 14}, "structure": {"cell": {"a": 5.377, "c": 18.264}, "sites": [["Ba", "4e", 0, 0, 0.1759], ["Ca", "4c", 0, 0.5, 0], ["Bi", "4e", 0, 0, 0.3734], ["Se", "2a", 0, 0, 0]], "relaxed_in": "r²SCAN+rVV10", "starting_structure": "a calculated one from the Alexandria database"}, "ground_state": {"method": "r²SCAN+rVV10", "program": "dft", "energy_above_hull_meV_per_atom": 34, "magnetic_order": "none"}, "notes_on_the_results": {"notes": ["ε∞ is 9.77 and ε₀ is 32.5, and 1/ε∞ − 1/ε₀, as a mean over directions, is 0.0702. The longitudinal polar modes that screen most lie between 6 and 18 meV. One mean stands for them only roughly.", "Electrons, at the zone-boundary point k = (0, 0, 1): the conductivity mass is 0.24, and α uses ⟨√m⟩² = 0.27. Summed over the polar modes, α is 1.16, and with a mean phonon of 14 meV the length √(ħ/2mω) is 32.0 Å. The polaron is bound by 16.1 meV, and its mass is 0.31. With the band's anisotropy, the coupling adds to the polaron's mass, to first order, as α = 1.41 would in a round band. By direction and band, the masses run from about 0.16 to 1.1 or more, so one mass stands for them only roughly.", "Holes, at a point near k = (0.1, 0, 0): the conductivity mass is 0.44, and α uses ⟨√m⟩² = 0.74. Summed over the polar modes, α is 2.00, and with a mean phonon of 13 meV the length √(ħ/2mω) is 19.5 Å. The polaron is bound by 27.6 meV, and its mass is 0.79. With the band's anisotropy, the coupling adds to the polaron's mass, to first order, as α = 2.94 would in a round band. By direction and band, the masses run from about 0.21 to 4.6 or more, so one mass stands for them only roughly. Another valley at the zone-boundary point k = (0, 0, 1), 0.06 eV further from the gap, is left out.", "Each band within 0.12 eV of an edge is calculated out to 0.4 Å⁻¹ from it, and interpolated smoothly between the calculated directions. The conductivity mass is from the carriers' mean squared speed in those bands, by Boltzmann's weights. Their kT is set to two fifths of the phonons' energy, so that a parabolic band's current would be carried at that energy.", "For the coupling and the range of masses, a band is taken as a parabola in each direction, which understates α and the polaron's mass where it flattens further out. Where it doesn't reach the phonons' energy, the parabola is fitted where it comes nearest to that, and is rough. In the coupling, a split-off band counts by its Boltzmann factor at 300 K, or is left out if it's over 0.04 eV away and flat in some direction. A polaron's mass is the conductivity mass times the factor that Feynman's whole solution gives for the ellipsoid that best fits its band.", "With so narrow a calculated gap, ε∞ and a light band's mass can be far off, and the polarons' values with them.", "Spin–orbit coupling more than halves the gap in r²SCAN+rVV10, so these values, which leave it out, may be far off."]}, "run_times": {"this_property": ["r²SCAN+rVV10 finite-difference Γ-point phonons with their ground state, 2 runs (7 atoms): 33 s (147 k-points) and 81 s (576 k-points) on 16 vCPUs (AMD EPYC).", "r²SCAN DFPT permittivity and Born charges with their ground state (7 atoms, 147 k-points, 588-point k-mesh for the density and further k-points of its own for the field's response): 53 s on 16 vCPUs (Intel Xeon).", "r²SCAN+rVV10 single point with band energies, 4 runs (7 atoms, 100 k-points): from 9 s (bands at 3 k-points) to 17 s (bands at 49 k-points) on 4 vCPUs, summing to 49 s.", "r²SCAN+rVV10 single point with band energies (7 atoms, 100 k-points, bands at 99 k-points): 11 s on 16 vCPUs (Intel Xeon).", "r²SCAN+rVV10 single point with band energies (7 atoms, 100 k-points, bands at 169 k-points): 44 s on 4 vCPUs (Intel Xeon).", "Together these used 54 vCPU-minutes."]}}